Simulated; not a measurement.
{"formula": "Sr4MgAg3", "space_group": "Pmm2", "property": "Bader charges", "method": {"name": "r²SCAN, with Bader's analysis of the density", "program": "our DFT code", "known_error": "In our tests on over 100 crystals, our DFT code's and VASP's mean charges of an element differed by 0.01 e in the median, and by about 0.3 e at most, in perchlorates, where our DFT code's match a calculation with all the electrons."}, "notes": ["Sites are numbered by element in the order of the structure's list, and are given only where an element's atoms differ by 0.05 e or more.", "A Bader charge is not an oxidation state: in a salt it's usually smaller, and in an alloy it also counts how the atoms share the space.", "Our own script averages the atoms' charges, and gives any maximum of the density on a bond between two like atoms of a non-metal or metalloid to those atoms.", "Electrons between the atoms, as in an electride, count as an atom's unless the density has a maximum there."], "values": {"mean_charges_e": {"Sr": 1.24, "Mg": -0.27, "Ag": -1.56}, "charges_of_unlike_sites_e": {"Sr1": 1.25, "Sr2": 1.27, "Sr3": 1.25, "Sr4": 1.19, "Ag1": -2.12, "Ag2": -1.3, "Ag3": -1.27}, "mean_basin_volumes_Å3": {"Sr": 24.9, "Mg": 35.4, "Ag": 44.2}}, "structure": {"cell": {"a": 4.567, "b": 4.775, "c": 12.268}, "sites": [["Sr", "1a", 0, 0, 0], ["Sr", "1b", 0, 0.5, 0.2683], ["Sr", "1c", 0.5, 0, 0.4773], ["Sr", "1d", 0.5, 0.5, 0.7812], ["Mg", "1a", 0, 0, 0.6904], ["Ag", "1b", 0, 0.5, 0.564], ["Ag", "1c", 0.5, 0, 0.199], ["Ag", "1d", 0.5, 0.5, 0.0675]], "relaxed_in": "r²SCAN", "starting_structure": "a calculated one from the Alexandria database"}, "ground_state": {"method": "r²SCAN", "program": "our DFT code", "energy_above_hull_meV_per_atom": 26, "magnetic_order": "none"}, "run_times": {"this_property": ["Our DFT code, r²SCAN single point with Bader charges (8 atoms, 336 k-points): 45 s on 4 vCPUs (AMD EPYC)."]}}